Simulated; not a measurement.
{"formula": "MgSiAsP", "space_group": "Cc", "property": "surface energy and band edges", "of": {"face": "(1 1 0)", "terminations": ["Mg, with P at 0.78 Å beneath it as cut", "As, with Mg at 0.63 Å beneath it as cut"]}, "method": {"name": "r²SCAN on a slab", "program": "dft"}, "notes": ["The cut breaks 5.8 Mg–As (2.61 to 2.62 Å), 2.9 Mg–P (2.55 Å) and 2.9 Si–As (2.35 Å) bonds per nm², for the two new faces together.", "The slab's two sides differ, so its energy and stress are their means, and any pair of numbers is in the order of the terminations.", "The slab is bare and stoichiometric. A learned potential (PET-OMat) chose its cut.", "The remaining notes are on the crystal's structure and ground state.", "The gap in r²SCAN is typically 20 to 30% too narrow, by our tests."], "caution": "Some of these results are doubtful; see the notes after them.", "values": {"mean_surface_energy_J_per_m2": null, "ionisation_energy_eV": null, "electron_affinity_eV": null}, "structure": {"cell": {"a": 8.232, "b": 8.232, "c": 6.594, "beta": 127.78}, "sites": [["Mg", "4a", 0, 0.1317, 0], ["Si", "4a", 0.0118, 0.3802, 0.4996], ["As", "4a", 0.1519, 0.1429, 0.7494], ["P", "4a", 0.1127, 0.3969, 0.2502]], "relaxed_in": "r²SCAN", "starting_structure": "a calculated one from the Open Quantum Materials Database", "slab": {"atoms": 32, "thickness_A": 20.4, "surface_cell": {"a": 5.82, "b": 6.59, "gamma": 115.7}}}, "ground_state": {"method": "r²SCAN", "program": "dft", "energy_above_hull_meV_per_atom": 2, "magnetic_order": "none"}, "notes_on_the_results": {"notes": ["As cut, the slab has an electric field inside, from a polar cut or from charge that passes between its sides, and it wasn't relaxed. Another termination of this face needn't have one. Such a field tilts a slab's levels, and makes its energy depend on its thickness. So its figures are unreliable, and none is given as a value."], "on_the_method": {"known_error": "None applies, since it gives no value."}}, "run_times": {"this_property": ["The learned potential PET-OMat, first guess at the structure, which DFT may not use (8 atoms): 14 s on 4 vCPUs (Intel Xeon).", "The learned potential PET-OMat, screening and relaxations of candidate slabs, 3 runs (at most 128 atoms): from 68 s (1 face) to 4.4 min (13 faces) on 16 vCPUs, summing to 6.8 min.", "r²SCAN relaxation in a fixed cell, 10 runs (cell with vacuum): from 18 s (24 atoms, 9 k-points, 5 steps) to 1.9 min (64 atoms, 12 k-points, 8 steps) on 16 vCPUs (AMD EPYC), summing to 8.3 min.", "r²SCAN single point, 9 runs: from 9 s (8 atoms, 80 k-points) to 35 s (24 atoms, 12 k-points, cell with vacuum) on 4 vCPUs (AMD EPYC), summing to 2.8 min.", "r²SCAN single point, 24 runs: from 19 s (48 atoms, 6 k-points, cell with vacuum) to 3.1 min (32 atoms, 100 k-points, cell with vacuum) on 16 vCPUs (AMD EPYC), summing to 20 min.", "r²SCAN single point with band energies, 5 runs (cell with vacuum): from 59 s (40 atoms, 12 k-points, bands at 20 k-points) to 2.2 min (64 atoms, 15 k-points, bands at 22 k-points) on 16 vCPUs (AMD EPYC), summing to 8.0 min.", "r²SCAN single point with band energies, 2 runs (8 atoms, bands at 1 k-point): 7 s (60 k-points) and 8 s (45 k-points) on 4 vCPUs (AMD EPYC).", "HSE06 single point with band energies (8 atoms, 60 k-points, bands at 4 k-points): 22 s on 16 vCPUs (AMD EPYC).", "HSE06 single point, 5 runs (cell with vacuum): from 83 s (24 atoms, 4 k-points) to 18 min (48 atoms, 6 k-points) on 16 vCPUs (AMD EPYC), summing to 56 min.", "Together these used 27 vCPU-hours.", "These runs were for 7 cuts of its faces together."]}}